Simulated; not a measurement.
{"material": "amorphous P₀.₇Ti₀.₃O₂.₃₅ on 4H-SiC", "family": "amorphous insulators on GaN and silicon carbide", "design": {"channel": "4H-SiC", "host": "P", "guest": "Ti", "share": 0.3, "nitrogen": 0}, "what": "one periodic stack of amorphous P₀.₇Ti₀.₃O₂.₃₅ and 4H-SiC(0001), with two interfaces", "formula": "Ti9C120H24O85P22Si120", "method": "Quenched from the melt with the learned potential PET-MAD, and partly relaxed in r²SCAN with the channel's inner planes held. The barriers use this stack's line-up, HSE06 edges for the channel, and dielectric-dependent PBE0 edges for the vibrating glass. The channel is two mirrored halves, whose backs are capped with hydrogen and face each other across a gap.", "check_against_measurements": {"summary": "Barriers for holes were compared with 18 photoemission values from three groups, mostly of simple oxides on GaN. A change of insulator within one group's values was 0.63 eV off, against 1.03 eV for predicting no change, but among the metal oxides alone it was hardly better than predicting no change. Barriers for electrons failed the same check (1.6 eV off, no better than no change), and oxynitrides, the interface's own dipole and the other properties are unchecked.", "properties": {"barrier for holes": {"bar": "missed, with an error in a change of 0.63 eV, where 0.5 was allowed and predicting no change gives 1.03", "least_change_taken_as_resolved": "0.65 eV"}}, "failed": {"barrier for electrons": "an error in a change of 1.63 eV, against a bar of 0.50 and 1.60 for predicting no change"}}, "known_limit": "Against 12 measured cases on GaN and SiC, ten of this method's conduction edges were within about 0.8 eV, as often high as low. MgO's was about 3 eV too low, and that of an oxide of Al and Ti 1.5 eV too high. So a change in the barrier for electrons between insulators was no better than predicting none.", "caveats": ["By our own rule, a cell is partly crystallised if its cations' strongest Bragg peak is over half a perfect crystal's. Glassy ones have 0.15 to 0.4 of it, and some lie between.", "The hybrid's gaps of these glasses can miss those of real films by about 2 eV either way. Silica's is 9.9 eV against a measured 8.9 (Afanas'ev and Stesmans, 2000), and MgO's barriers on GaN are 2.3 eV for holes and 0.1 for electrons, against a measured 1.2 and 2.8 (Supardan and colleagues, 2019)."], "quench_ps": 13.8, "partly_crystallised": false, "strongest_bragg_peak_of_the_cations": 0.208, "barriers_ev": {"electrons": 1.528, "holes": 1.524}, "r2scan_gap_at_one_k_point_ev": 0.762, "largest_force_left_ev_angstrom": 0.123, "structure_from_learned_potential": {"lattice_angstrom": [[9.228, 5.328, 0.0], [-9.228, 5.328, 0.0], [0.0, 0.0, 48.109]], "sites_fractional": [["Si", 0.0038, 0.5123, 0.5688], ["Si", 0.1667, 0.8356, 0.5678], ["Si", 0.0052, 0.0053, 0.5683], ["Si", 0.1676, 0.3324, 0.5682], ["Si", 0.3361, 0.6644, 0.5703], ["Si", 0.3326, 0.1688, 0.5681], ["Si", 0.4958, 0.4988, 0.5702], ["Si", 0.6682, 0.8381, 0.5707], ["Si", 0.4973, 0.9995, 0.5689], ["Si", 0.676, 0.3368, 0.57], ["Si", 0.837, 0.6707, 0.5679], ["Si", 0.831, 0.1679, 0.5696], ["C", 0.1732, 0.6715, 0.556], ["C", 0.3328, 0.0024, 0.5563], ["C", 0.168, 0.1689, 0.5545], ["C", 0.3322, 0.4988, 0.5558], ["C", 0.501, 0.8338, 0.5571], ["C", 0.5044, 0.335, 0.5581], ["C", 0.6661, 0.6685, 0.5583], ["C", 0.8358, 0.0027, 0.5573], ["C", 0.6653, 0.1664, 0.5563], ["C", 0.8352, 0.5038, 0.5553], ["C", 0.0014, 0.838, 0.5552], ["C", 0.0004, 0.3383, 0.5583], ["Si", 0.1681, 0.6673, 0.517], ["Si", 0.3331, 0.0003, 0.5169], ["Si", 0.1669, 0.1669, 0.5162], ["Si", 0.3329, 0.4997, 0.517], ["Si", 0.5002, 0.8332, 0.5175], ["Si", 0.501, 0.3338, 0.5177], ["Si", 0.6661, 0.667, 0.5178], ["Si", 0.8334, 0.0001, 0.5175], ["Si", 0.6662, 0.1665, 0.5172], ["Si", 0.8334, 0.5003, 0.5167], ["Si", 0.0002, 0.8343, 0.5165], ["Si", 0.0, 0.3345, 0.5177], ["C", 0.1667, 0.5, 0.5043], ["C", 0.3333, 0.8333, 0.5043], ["C", 0.1667, 1.0, 0.5043], ["C", 0.3333, 0.3333, 0.5043], ["C", 0.5, 0.6667, 0.5043], ["C", 0.5, 0.1667, 0.5043], ["C", 0.6667, 0.5, 0.5043], ["C", 0.8333, 0.8333, 0.5043], ["C", 0.6667, 1.0, 0.5043], ["C", 0.8333, 0.3333, 0.5043], ["C", 0.0, 0.6667, 0.5043], ["C", 0.0, 0.1667, 0.5043], ["Si", 0.1667, 0.5, 0.465], ["Si", 0.3333, 0.8333, 0.465], ["Si", 0.1667, 1.0, 0.465], ["Si", 0.3333, 0.3333, 0.465], ["Si", 0.5, 0.6667, 0.465], ["Si", 0.5, 0.1667, 0.465], ["Si", 0.6667, 0.5, 0.465], ["Si", 0.8333, 0.8333, 0.465], ["Si", 0.6667, 1.0, 0.465], ["Si", 0.8333, 0.3333, 0.465], ["Si", 0.0, 0.6667, 0.465], ["Si", 0.0, 0.1667, 0.465], ["C", 0.1667, 0.6667, 0.4518], ["C", 0.3333, 0.0, 0.4518], ["C", 0.1667, 0.1667, 0.4518], ["C", 0.3333, 0.5, 0.4518], ["C", 0.5, 0.8333, 0.4518], ["C", 0.5, 0.3333, 0.4518], ["C", 0.6667, 0.6667, 0.4518], ["C", 0.8333, 0.0, 0.4518], ["C", 0.6667, 0.1667, 0.4518], ["C", 0.8333, 0.5, 0.4518], ["C", 0.0, 0.8333, 0.4518], ["C", 0.0, 0.3333, 0.4518], ["Si", 0.1667, 0.6667, 0.4126], ["Si", 0.3333, 0.0, 0.4126], ["Si", 0.1667, 0.1667, 0.4126], ["Si", 0.3333, 0.5, 0.4126], ["Si", 0.5, 0.8333, 0.4126], ["Si", 0.5, 0.3333, 0.4126], ["Si", 0.6667, 0.6667, 0.4126], ["Si", 0.8333, 0.0, 0.4126], ["Si", 0.6667, 0.1667, 0.4126], ["Si", 0.8333, 0.5, 0.4126], ["Si", 0.0, 0.8333, 0.4126], ["Si", 0.0, 0.3333, 0.4126], ["C", 1.0, 0.5, 0.3996], ["C", 0.1667, 0.8333, 0.3996], ["C", 0.0, 0.0, 0.3996], ["C", 0.1667, 0.3333, 0.3996], ["C", 0.3333, 0.6667, 0.3996], ["C", 0.3333, 0.1667, 0.3996], ["C", 0.5, 0.5, 0.3996], ["C", 0.6667, 0.8333, 0.3996], ["C", 0.5, 1.0, 0.3996], ["C", 0.6667, 0.3333, 0.3996], ["C", 0.8333, 0.6667, 0.3996], ["C", 0.8333, 0.1667, 0.3996], ["Si", 1.0, 0.5, 0.3603], ["Si", 0.1667, 0.8333, 0.3603], ["Si", 0.0, 0.0, 0.3603], ["Si", 0.1667, 0.3333, 0.3603], ["Si", 0.3333, 0.6667, 0.3603], ["Si", 0.3333, 0.1667, 0.3603], ["Si", 0.5, 0.5, 0.3603], ["Si", 0.6667, 0.8333, 0.3603], ["Si", 0.5, 1.0, 0.3603], ["Si", 0.6667, 0.3333, 0.3603], ["Si", 0.8333, 0.6667, 0.3603], ["Si", 0.8333, 0.1667, 0.3603], ["C", 0.1667, 0.6667, 0.3472], ["C", 0.3333, 0.0, 0.3472], ["C", 0.1667, 0.1667, 0.3472], ["C", 0.3333, 0.5, 0.3472], ["C", 0.5, 0.8333, 0.3472], ["C", 0.5, 0.3333, 0.3472], ["C", 0.6667, 0.6667, 0.3472], ["C", 0.8333, 0.0, 0.3472], ["C", 0.6667, 0.1667, 0.3472], ["C", 0.8333, 0.5, 0.3472], ["C", 0.0, 0.8333, 0.3472], ["C", 0.0, 0.3333, 0.3472], ["H", 0.1667, 0.6667, 0.3249], ["H", 0.3333, 0.0, 0.3249], ["H", 0.1667, 0.1667, 0.3249], ["H", 0.3333, 0.5, 0.3249], ["H", 0.5, 0.8333, 0.3249], ["H", 0.5, 0.3333, 0.3249], ["H", 0.6667, 0.6667, 0.3249], ["H", 0.8333, 0.0, 0.3249], ["H", 0.6667, 0.1667, 0.3249], ["H", 0.8333, 0.5, 0.3249], ["H", 0.0, 0.8333, 0.3249], ["H", 0.0, 0.3333, 0.3249], ["Si", 0.0032, 0.505, 0.9988], ["Si", 0.1634, 0.8308, 0.9989], ["Si", 0.9975, 0.9963, 0.9991], ["Si", 0.1659, 0.3315, 0.0012], ["Si", 0.3274, 0.6638, 0.0018], ["Si", 0.331, 0.1663, 0.0028], ["Si", 0.4951, 0.4953, 0.9995], ["Si", 0.6571, 0.8403, 0.9967], ["Si", 0.497, 0.0001, 0.0022], ["Si", 0.6683, 0.3298, 0.9986], ["Si", 0.8353, 0.6709, 0.9974], ["Si", 0.8341, 0.1715, 0.9997], ["C", 0.1647, 0.6683, 0.014], ["C", 0.3292, 0.999, 0.013], ["C", 0.1624, 0.1644, 0.0138], ["C", 0.3324, 0.4978, 0.0135], ["C", 0.4955, 0.832, 0.0136], ["C", 0.502, 0.3337, 0.0129], ["C", 0.6626, 0.6692, 0.0089], ["C", 0.83, 0.9998, 0.011], ["C", 0.6662, 0.1659, 0.0138], ["C", 0.8326, 0.5013, 0.0112], ["C", 0.9989, 0.8326, 0.013], ["C", 0.002, 0.3367, 0.0125], ["Si", 0.1657, 0.667, 0.0526], ["Si", 0.332, 0.9993, 0.0526], ["Si", 0.1652, 0.1658, 0.0528], ["Si", 0.3333, 0.4994, 0.0527], ["Si", 0.5, 0.8332, 0.0526], ["Si", 0.5012, 0.334, 0.0524], ["Si", 0.6661, 0.6676, 0.051], ["Si", 0.8321, 0.9993, 0.0514], ["Si", 0.667, 0.1669, 0.0525], ["Si", 0.8335, 0.5007, 0.0513], ["Si", 0.9999, 0.8328, 0.052], ["Si", 0.0005, 0.3342, 0.0522], ["C", 0.1667, 0.5, 0.0653], ["C", 0.3333, 0.8333, 0.0653], ["C", 0.1667, 1.0, 0.0653], ["C", 0.3333, 0.3333, 0.0653], ["C", 0.5, 0.6667, 0.0653], ["C", 0.5, 0.1667, 0.0653], ["C", 0.6667, 0.5, 0.0653], ["C", 0.8333, 0.8333, 0.0653], ["C", 0.6667, 1.0, 0.0653], ["C", 0.8333, 0.3333, 0.0653], ["C", 0.0, 0.6667, 0.0653], ["C", 0.0, 0.1667, 0.0653], ["Si", 0.1667, 0.5, 0.1047], ["Si", 0.3333, 0.8333, 0.1047], ["Si", 0.1667, 1.0, 0.1047], ["Si", 0.3333, 0.3333, 0.1047], ["Si", 0.5, 0.6667, 0.1047], ["Si", 0.5, 0.1667, 0.1047], ["Si", 0.6667, 0.5, 0.1047], ["Si", 0.8333, 0.8333, 0.1047], ["Si", 0.6667, 1.0, 0.1047], ["Si", 0.8333, 0.3333, 0.1047], ["Si", 0.0, 0.6667, 0.1047], ["Si", 0.0, 0.1667, 0.1047], ["C", 0.1667, 0.6667, 0.1178], ["C", 0.3333, 0.0, 0.1178], ["C", 0.1667, 0.1667, 0.1178], ["C", 0.3333, 0.5, 0.1178], ["C", 0.5, 0.8333, 0.1178], ["C", 0.5, 0.3333, 0.1178], ["C", 0.6667, 0.6667, 0.1178], ["C", 0.8333, 0.0, 0.1178], ["C", 0.6667, 0.1667, 0.1178], ["C", 0.8333, 0.5, 0.1178], ["C", 0.0, 0.8333, 0.1178], ["C", 0.0, 0.3333, 0.1178], ["Si", 0.1667, 0.6667, 0.157], ["Si", 0.3333, 0.0, 0.157], ["Si", 0.1667, 0.1667, 0.157], ["Si", 0.3333, 0.5, 0.157], ["Si", 0.5, 0.8333, 0.157], ["Si", 0.5, 0.3333, 0.157], ["Si", 0.6667, 0.6667, 0.157], ["Si", 0.8333, 0.0, 0.157], ["Si", 0.6667, 0.1667, 0.157], ["Si", 0.8333, 0.5, 0.157], ["Si", 0.0, 0.8333, 0.157], ["Si", 0.0, 0.3333, 0.157], ["C", 1.0, 0.5, 0.17], ["C", 0.1667, 0.8333, 0.17], ["C", 0.0, 0.0, 0.17], ["C", 0.1667, 0.3333, 0.17], ["C", 0.3333, 0.6667, 0.17], ["C", 0.3333, 0.1667, 0.17], ["C", 0.5, 0.5, 0.17], ["C", 0.6667, 0.8333, 0.17], ["C", 0.5, 1.0, 0.17], ["C", 0.6667, 0.3333, 0.17], ["C", 0.8333, 0.6667, 0.17], ["C", 0.8333, 0.1667, 0.17], ["Si", 1.0, 0.5, 0.2093], ["Si", 0.1667, 0.8333, 0.2093], ["Si", 0.0, 0.0, 0.2093], ["Si", 0.1667, 0.3333, 0.2093], ["Si", 0.3333, 0.6667, 0.2093], ["Si", 0.3333, 0.1667, 0.2093], ["Si", 0.5, 0.5, 0.2093], ["Si", 0.6667, 0.8333, 0.2093], ["Si", 0.5, 1.0, 0.2093], ["Si", 0.6667, 0.3333, 0.2093], ["Si", 0.8333, 0.6667, 0.2093], ["Si", 0.8333, 0.1667, 0.2093], ["C", 0.1667, 0.6667, 0.2225], ["C", 0.3333, 0.0, 0.2225], ["C", 0.1667, 0.1667, 0.2225], ["C", 0.3333, 0.5, 0.2225], ["C", 0.5, 0.8333, 0.2225], ["C", 0.5, 0.3333, 0.2225], ["C", 0.6667, 0.6667, 0.2225], ["C", 0.8333, 0.0, 0.2225], ["C", 0.6667, 0.1667, 0.2225], ["C", 0.8333, 0.5, 0.2225], ["C", 0.0, 0.8333, 0.2225], ["C", 0.0, 0.3333, 0.2225], ["H", 0.1667, 0.6667, 0.2447], ["H", 0.3333, 0.0, 0.2447], ["H", 0.1667, 0.1667, 0.2447], ["H", 0.3333, 0.5, 0.2447], ["H", 0.5, 0.8333, 0.2447], ["H", 0.5, 0.3333, 0.2447], ["H", 0.6667, 0.6667, 0.2447], ["H", 0.8333, 0.0, 0.2447], ["H", 0.6667, 0.1667, 0.2447], ["H", 0.8333, 0.5, 0.2447], ["H", 0.0, 0.8333, 0.2447], ["H", 0.0, 0.3333, 0.2447], ["O", 0.2271, 0.4973, 0.6523], ["O", 0.4865, 0.3884, 0.7471], ["P", 0.6712, 0.878, 0.6373], ["O", 0.7564, 0.9441, 0.876], ["Ti", 0.9822, 0.8441, 0.9399], ["O", 0.5238, 0.7513, 0.6475], ["O", 0.9735, 0.0593, 0.7487], ["P", 0.6, 0.762, 0.8249], ["O", 0.7193, 0.3453, 0.603], ["O", 0.7189, 0.6323, 0.7421], ["O", 0.8755, 0.0576, 0.8308], ["O", 0.8082, 0.922, 0.6511], ["O", 0.4142, 0.8213, 0.9285], ["O", 0.7014, 0.4451, 0.6687], ["Ti", 0.1464, 0.1358, 0.7764], ["O", 0.252, 0.0895, 0.7617], ["O", 0.8486, 0.0787, 0.7057], ["O", 0.7471, 0.8144, 0.808], ["O", 0.3068, 0.2799, 0.9241], ["P", 0.9561, 0.0258, 0.7188], ["P", 0.0721, 0.4354, 0.6614], ["O", 0.1109, 0.3691, 0.8746], ["O", 0.6504, 0.0597, 0.928], ["O", 0.7334, 0.1602, 0.8563], ["Ti", 0.2786, 0.2519, 0.686], ["O", 0.9194, 0.8599, 0.8481], ["P", 0.3212, 0.3135, 0.9552], ["O", 0.3206, 0.4032, 0.7138], ["O", 0.5551, 0.1734, 0.6392], ["Ti", 0.7603, 0.2474, 0.6301], ["O", 0.0127, 0.6891, 0.919], ["O", 0.8526, 0.6959, 0.964], ["O", 0.3839, 0.1889, 0.6909], ["O", 0.475, 0.436, 0.8011], ["P", 0.7831, 0.6925, 0.7131], ["O", 0.8434, 0.1952, 0.9664], ["P", 0.0497, 0.4191, 0.8959], ["O", 0.4482, 0.4373, 0.6631], ["O", 0.7804, 0.242, 0.6766], ["Ti", 0.8321, 0.4502, 0.6973], ["O", 0.1668, 0.3014, 0.6026], ["O", 0.3516, 0.9045, 0.6495], ["O", 0.376, 0.3861, 0.852], ["P", 0.361, 0.43, 0.7446], ["O", 0.5657, 0.3571, 0.8819], ["P", 0.4362, 0.288, 0.8651], ["O", 0.6724, 0.3104, 0.9653], ["O", 0.9735, 0.5057, 0.8822], ["Ti", 0.4148, 0.5702, 0.6318], ["O", 0.6059, 0.908, 0.8337], ["O", 0.8129, 0.161, 0.6032], ["O", 0.847, 0.857, 0.7135], ["P", 0.0067, 0.6911, 0.6159], ["O", 0.3439, 0.6456, 0.6037], ["O", 0.1636, 0.5409, 0.9159], ["O", 0.895, 0.6522, 0.7045], ["O", 0.6123, 0.6872, 0.8507], ["O", 0.159, 0.819, 0.9646], ["O", 0.2211, 0.2263, 0.8123], ["P", 0.171, 0.1671, 0.6158], ["O", 0.8966, 0.3323, 0.7203], ["O", 0.4223, 0.1137, 0.9206], ["P", 0.8992, 0.9286, 0.8217], ["O", 0.3045, 0.1642, 0.6025], ["O", 0.5664, 0.8539, 0.7626], ["O", 0.2841, 0.6842, 0.773], ["O", 0.8696, 0.6842, 0.6014], ["O", 0.4373, 0.226, 0.8349], ["P", 0.296, 0.1212, 0.9119], ["O", 0.6341, 0.0072, 0.6407], ["P", 0.8918, 0.5606, 0.9018], ["O", 0.6941, 0.4041, 0.724], ["O", 0.037, 0.2941, 0.6807], ["O", 0.4869, 0.9933, 0.9684], ["O", 0.3115, 0.65, 0.9683], ["O", 0.8536, 0.8304, 0.913], ["O", 0.0093, 0.9655, 0.8], ["O", 0.0339, 0.0316, 0.6031], ["P", 0.6535, 0.4577, 0.7511], ["O", 0.6547, 0.6301, 0.6919], ["P", 0.4352, 0.7224, 0.7714], ["O", 0.4728, 0.9856, 0.6023], ["P", 0.4811, 0.0093, 0.6352], ["O", 0.459, 0.4561, 0.9642], ["O", 0.3258, 0.1835, 0.9684], ["P", 0.8872, 0.2333, 0.6971], ["O", 0.6706, 0.8492, 0.6048], ["O", 0.0126, 0.5584, 0.6019], ["O", 0.0856, 0.0808, 0.7006], ["O", 0.9648, 0.3687, 0.6373], ["P", 0.7425, 0.0311, 0.8521], ["P", 0.3762, 0.3272, 0.8207], ["O", 0.1434, 0.825, 0.6018], ["O", 0.787, 0.4367, 0.9197], ["P", 0.5412, 0.9288, 0.9451], ["Ti", 0.1854, 0.6642, 0.9444], ["O", 0.4751, 0.6821, 0.805], ["O", 0.0009, 0.6939, 0.6458], ["O", 0.2307, 0.3363, 0.7618], ["O", 0.6281, 0.8643, 0.9625], ["O", 0.0256, 0.5217, 0.9651], ["O", 0.931, 0.303, 0.915], ["O", 0.8203, 0.6198, 0.882], ["O", 0.2961, 0.1587, 0.8799], ["O", 0.1444, 0.002, 0.918], ["Ti", 0.7869, 0.7782, 0.878], ["Ti", 0.7713, 0.2593, 0.9383], ["O", 0.1894, 0.3234, 0.966], ["O", 0.4415, 0.5919, 0.752], ["O", 0.0032, 0.9866, 0.9655], ["O", 0.6565, 0.6155, 0.6386], ["O", 0.1824, 0.1797, 0.6463], ["P", 0.6169, 0.5258, 0.6641], ["O", 0.0279, 0.5212, 0.68], ["O", 0.7171, 0.4459, 0.7766], ["O", 0.4637, 0.486, 0.6032]]}, "structure_after_r2scan": {"lattice_angstrom": [[9.228, 5.328, 0.0], [-9.228, 5.328, 0.0], [0.0, 0.0, 48.109]], "sites_fractional": [["Si", 0.0034, 0.5095, 0.569], ["Si", 0.1669, 0.8341, 0.5682], ["Si", 0.0055, 0.0047, 0.5687], ["Si", 0.1685, 0.3319, 0.5686], ["Si", 0.334, 0.6634, 0.5701], ["Si", 0.3334, 0.1677, 0.5684], ["Si", 0.4977, 0.4996, 0.5708], ["Si", 0.6688, 0.835, 0.5704], ["Si", 0.4977, 0.9974, 0.5693], ["Si", 0.675, 0.3355, 0.5706], ["Si", 0.8387, 0.6699, 0.5685], ["Si", 0.8299, 0.166, 0.5704], ["C", 0.1719, 0.6699, 0.5559], ["C", 0.3335, 0.0012, 0.5566], ["C", 0.1686, 0.1684, 0.5548], ["C", 0.333, 0.4984, 0.5561], ["C", 0.5013, 0.8323, 0.5572], ["C", 0.5042, 0.3347, 0.5584], ["C", 0.6678, 0.6671, 0.5581], ["C", 0.8358, 0.0017, 0.5575], ["C", 0.665, 0.1652, 0.5566], ["C", 0.8349, 0.502, 0.5557], ["C", 0.0022, 0.8379, 0.5555], ["C", 0.0005, 0.3361, 0.5586], ["Si", 0.168, 0.6672, 0.517], ["Si", 0.3331, 0.0, 0.5171], ["Si", 0.167, 0.1668, 0.5164], ["Si", 0.3331, 0.4996, 0.5172], ["Si", 0.5001, 0.8328, 0.5176], ["Si", 0.5012, 0.3338, 0.5179], ["Si", 0.6666, 0.6664, 0.5178], ["Si", 0.8335, 0.0001, 0.5176], ["Si", 0.6662, 0.1663, 0.5175], ["Si", 0.8332, 0.5, 0.517], ["Si", 0.0003, 0.8344, 0.5168], ["Si", 1.0, 0.334, 0.5178], ["C", 0.1667, 0.5, 0.5043], ["C", 0.3333, 0.8333, 0.5043], ["C", 0.1667, 1.0, 0.5043], ["C", 0.3333, 0.3333, 0.5043], ["C", 0.5, 0.6667, 0.5043], ["C", 0.5, 0.1667, 0.5043], ["C", 0.6667, 0.5, 0.5043], ["C", 0.8333, 0.8333, 0.5043], ["C", 0.6667, 1.0, 0.5043], ["C", 0.8333, 0.3333, 0.5043], ["C", 0.0, 0.6667, 0.5043], ["C", 0.0, 0.1667, 0.5043], ["Si", 0.1667, 0.5, 0.465], ["Si", 0.3333, 0.8333, 0.465], ["Si", 0.1667, 1.0, 0.465], ["Si", 0.3333, 0.3333, 0.465], ["Si", 0.5, 0.6667, 0.465], ["Si", 0.5, 0.1667, 0.465], ["Si", 0.6667, 0.5, 0.465], ["Si", 0.8333, 0.8333, 0.465], ["Si", 0.6667, 1.0, 0.465], ["Si", 0.8333, 0.3333, 0.465], ["Si", 0.0, 0.6667, 0.465], ["Si", 0.0, 0.1667, 0.465], ["C", 0.1667, 0.6667, 0.4518], ["C", 0.3333, 0.0, 0.4518], ["C", 0.1667, 0.1667, 0.4518], ["C", 0.3333, 0.5, 0.4518], ["C", 0.5, 0.8333, 0.4518], ["C", 0.5, 0.3333, 0.4518], ["C", 0.6667, 0.6667, 0.4518], ["C", 0.8333, 0.0, 0.4518], ["C", 0.6667, 0.1667, 0.4518], ["C", 0.8333, 0.5, 0.4518], ["C", 0.0, 0.8333, 0.4518], ["C", 0.0, 0.3333, 0.4518], ["Si", 0.1667, 0.6667, 0.4126], ["Si", 0.3333, 0.0, 0.4126], ["Si", 0.1667, 0.1667, 0.4126], ["Si", 0.3333, 0.5, 0.4126], ["Si", 0.5, 0.8333, 0.4126], ["Si", 0.5, 0.3333, 0.4126], ["Si", 0.6667, 0.6667, 0.4126], ["Si", 0.8333, 0.0, 0.4126], ["Si", 0.6667, 0.1667, 0.4126], ["Si", 0.8333, 0.5, 0.4126], ["Si", 0.0, 0.8333, 0.4126], ["Si", 0.0, 0.3333, 0.4126], ["C", 1.0, 0.5, 0.3996], ["C", 0.1667, 0.8333, 0.3996], ["C", 0.0, 0.0, 0.3996], ["C", 0.1667, 0.3333, 0.3996], ["C", 0.3333, 0.6667, 0.3996], ["C", 0.3333, 0.1667, 0.3996], ["C", 0.5, 0.5, 0.3996], ["C", 0.6667, 0.8333, 0.3996], ["C", 0.5, 1.0, 0.3996], ["C", 0.6667, 0.3333, 0.3996], ["C", 0.8333, 0.6667, 0.3996], ["C", 0.8333, 0.1667, 0.3996], ["Si", 1.0, 0.5, 0.3603], ["Si", 0.1667, 0.8333, 0.3603], ["Si", 0.0, 0.0, 0.3603], ["Si", 0.1667, 0.3333, 0.3603], ["Si", 0.3333, 0.6667, 0.3603], ["Si", 0.3333, 0.1667, 0.3603], ["Si", 0.5, 0.5, 0.3603], ["Si", 0.6667, 0.8333, 0.3603], ["Si", 0.5, 1.0, 0.3603], ["Si", 0.6667, 0.3333, 0.3603], ["Si", 0.8333, 0.6667, 0.3603], ["Si", 0.8333, 0.1667, 0.3603], ["C", 0.1667, 0.6667, 0.3472], ["C", 0.3333, 0.0, 0.3472], ["C", 0.1667, 0.1667, 0.3472], ["C", 0.3333, 0.5, 0.3472], ["C", 0.5, 0.8333, 0.3472], ["C", 0.5, 0.3333, 0.3472], ["C", 0.6667, 0.6667, 0.3472], ["C", 0.8333, 0.0, 0.3472], ["C", 0.6667, 0.1667, 0.3472], ["C", 0.8333, 0.5, 0.3472], ["C", 0.0, 0.8333, 0.3472], ["C", 0.0, 0.3333, 0.3472], ["H", 0.1667, 0.6667, 0.3249], ["H", 0.3333, 0.0, 0.3249], ["H", 0.1667, 0.1667, 0.3249], ["H", 0.3333, 0.5, 0.3249], ["H", 0.5, 0.8333, 0.3249], ["H", 0.5, 0.3333, 0.3249], ["H", 0.6667, 0.6667, 0.3249], ["H", 0.8333, 0.0, 0.3249], ["H", 0.6667, 0.1667, 0.3249], ["H", 0.8333, 0.5, 0.3249], ["H", 0.0, 0.8333, 0.3249], ["H", 0.0, 0.3333, 0.3249], ["Si", 0.0033, 0.5028, 0.9991], ["Si", 0.1632, 0.8287, 0.9993], ["Si", 0.9978, 0.994, 0.9992], ["Si", 0.1652, 0.33, 0.0018], ["Si", 0.3276, 0.662, 0.0023], ["Si", 0.3309, 0.1648, 0.0031], ["Si", 0.4945, 0.4937, 0.9997], ["Si", 0.6564, 0.8376, 0.997], ["Si", 0.4969, 0.9983, 0.0023], ["Si", 0.6681, 0.328, 0.9988], ["Si", 0.8356, 0.6683, 0.9978], ["Si", 0.833, 0.1687, 0.0002], ["C", 0.1646, 0.6664, 0.0144], ["C", 0.3294, 0.9977, 0.0132], ["C", 0.162, 0.1625, 0.0141], ["C", 0.3324, 0.4964, 0.0139], ["C", 0.4957, 0.8308, 0.014], ["C", 0.502, 0.3325, 0.0131], ["C", 0.6626, 0.6674, 0.0089], ["C", 0.83, 0.9975, 0.0111], ["C", 0.6654, 0.1639, 0.014], ["C", 0.8325, 0.4994, 0.0115], ["C", 0.9987, 0.8308, 0.0133], ["C", 0.001, 0.3343, 0.0128], ["Si", 0.1656, 0.6668, 0.0527], ["Si", 0.3319, 0.999, 0.0525], ["Si", 0.1649, 0.1653, 0.0528], ["Si", 0.3332, 0.4992, 0.0527], ["Si", 0.4999, 0.833, 0.0526], ["Si", 0.5014, 0.3337, 0.0523], ["Si", 0.6659, 0.6671, 0.0509], ["Si", 0.8322, 0.9989, 0.0513], ["Si", 0.6667, 0.1665, 0.0525], ["Si", 0.8336, 0.5003, 0.0513], ["Si", 0.9999, 0.8325, 0.052], ["Si", 0.0004, 0.3338, 0.0522], ["C", 0.1667, 0.5, 0.0653], ["C", 0.3333, 0.8333, 0.0653], ["C", 0.1667, 1.0, 0.0653], ["C", 0.3333, 0.3333, 0.0653], ["C", 0.5, 0.6667, 0.0653], ["C", 0.5, 0.1667, 0.0653], ["C", 0.6667, 0.5, 0.0653], ["C", 0.8333, 0.8333, 0.0653], ["C", 0.6667, 1.0, 0.0653], ["C", 0.8333, 0.3333, 0.0653], ["C", 0.0, 0.6667, 0.0653], ["C", 0.0, 0.1667, 0.0653], ["Si", 0.1667, 0.5, 0.1047], ["Si", 0.3333, 0.8333, 0.1047], ["Si", 0.1667, 1.0, 0.1047], ["Si", 0.3333, 0.3333, 0.1047], ["Si", 0.5, 0.6667, 0.1047], ["Si", 0.5, 0.1667, 0.1047], ["Si", 0.6667, 0.5, 0.1047], ["Si", 0.8333, 0.8333, 0.1047], ["Si", 0.6667, 1.0, 0.1047], ["Si", 0.8333, 0.3333, 0.1047], ["Si", 0.0, 0.6667, 0.1047], ["Si", 0.0, 0.1667, 0.1047], ["C", 0.1667, 0.6667, 0.1178], ["C", 0.3333, 0.0, 0.1178], ["C", 0.1667, 0.1667, 0.1178], ["C", 0.3333, 0.5, 0.1178], ["C", 0.5, 0.8333, 0.1178], ["C", 0.5, 0.3333, 0.1178], ["C", 0.6667, 0.6667, 0.1178], ["C", 0.8333, 0.0, 0.1178], ["C", 0.6667, 0.1667, 0.1178], ["C", 0.8333, 0.5, 0.1178], ["C", 0.0, 0.8333, 0.1178], ["C", 0.0, 0.3333, 0.1178], ["Si", 0.1667, 0.6667, 0.157], ["Si", 0.3333, 0.0, 0.157], ["Si", 0.1667, 0.1667, 0.157], ["Si", 0.3333, 0.5, 0.157], ["Si", 0.5, 0.8333, 0.157], ["Si", 0.5, 0.3333, 0.157], ["Si", 0.6667, 0.6667, 0.157], ["Si", 0.8333, 0.0, 0.157], ["Si", 0.6667, 0.1667, 0.157], ["Si", 0.8333, 0.5, 0.157], ["Si", 0.0, 0.8333, 0.157], ["Si", 0.0, 0.3333, 0.157], ["C", 1.0, 0.5, 0.17], ["C", 0.1667, 0.8333, 0.17], ["C", 0.0, 0.0, 0.17], ["C", 0.1667, 0.3333, 0.17], ["C", 0.3333, 0.6667, 0.17], ["C", 0.3333, 0.1667, 0.17], ["C", 0.5, 0.5, 0.17], ["C", 0.6667, 0.8333, 0.17], ["C", 0.5, 1.0, 0.17], ["C", 0.6667, 0.3333, 0.17], ["C", 0.8333, 0.6667, 0.17], ["C", 0.8333, 0.1667, 0.17], ["Si", 1.0, 0.5, 0.2093], ["Si", 0.1667, 0.8333, 0.2093], ["Si", 0.0, 0.0, 0.2093], ["Si", 0.1667, 0.3333, 0.2093], ["Si", 0.3333, 0.6667, 0.2093], ["Si", 0.3333, 0.1667, 0.2093], ["Si", 0.5, 0.5, 0.2093], ["Si", 0.6667, 0.8333, 0.2093], ["Si", 0.5, 1.0, 0.2093], ["Si", 0.6667, 0.3333, 0.2093], ["Si", 0.8333, 0.6667, 0.2093], ["Si", 0.8333, 0.1667, 0.2093], ["C", 0.1667, 0.6667, 0.2225], ["C", 0.3333, 0.0, 0.2225], ["C", 0.1667, 0.1667, 0.2225], ["C", 0.3333, 0.5, 0.2225], ["C", 0.5, 0.8333, 0.2225], ["C", 0.5, 0.3333, 0.2225], ["C", 0.6667, 0.6667, 0.2225], ["C", 0.8333, 0.0, 0.2225], ["C", 0.6667, 0.1667, 0.2225], ["C", 0.8333, 0.5, 0.2225], ["C", 0.0, 0.8333, 0.2225], ["C", 0.0, 0.3333, 0.2225], ["H", 0.1667, 0.6667, 0.2447], ["H", 0.3333, 0.0, 0.2447], ["H", 0.1667, 0.1667, 0.2447], ["H", 0.3333, 0.5, 0.2447], ["H", 0.5, 0.8333, 0.2447], ["H", 0.5, 0.3333, 0.2447], ["H", 0.6667, 0.6667, 0.2447], ["H", 0.8333, 0.0, 0.2447], ["H", 0.6667, 0.1667, 0.2447], ["H", 0.8333, 0.5, 0.2447], ["H", 0.0, 0.8333, 0.2447], ["H", 0.0, 0.3333, 0.2447], ["O", 0.2196, 0.4905, 0.6538], ["O", 0.5021, 0.3869, 0.7477], ["P", 0.6728, 0.8578, 0.6369], ["O", 0.7763, 0.9334, 0.876], ["Ti", 0.9924, 0.8371, 0.9412], ["O", 0.5303, 0.7209, 0.6465], ["O", 0.9753, 0.0377, 0.7484], ["P", 0.6009, 0.742, 0.8274], ["O", 0.7102, 0.3391, 0.6039], ["O", 0.7279, 0.6341, 0.7423], ["O", 0.883, 0.0346, 0.8295], ["O", 0.8092, 0.9034, 0.6509], ["O", 0.4085, 0.8149, 0.9292], ["O", 0.6844, 0.4115, 0.6741], ["Ti", 0.1526, 0.0937, 0.7751], ["O", 0.2373, 0.0336, 0.7568], ["O", 0.8517, 0.06, 0.7053], ["O", 0.7416, 0.7861, 0.809], ["O", 0.2997, 0.2752, 0.925], ["P", 0.9657, 0.0142, 0.7181], ["P", 0.0634, 0.4253, 0.663], ["O", 0.116, 0.3404, 0.8791], ["O", 0.648, 0.0507, 0.9279], ["O", 0.754, 0.1487, 0.8562], ["Ti", 0.2914, 0.2513, 0.6865], ["O", 0.9227, 0.8355, 0.8474], ["P", 0.3189, 0.3114, 0.9557], ["O", 0.3249, 0.3914, 0.7158], ["O", 0.5553, 0.153, 0.6412], ["Ti", 0.7568, 0.2442, 0.6306], ["O", 0.024, 0.6768, 0.9196], ["O", 0.8571, 0.6907, 0.9644], ["O", 0.3951, 0.1878, 0.6931], ["O", 0.4743, 0.4168, 0.8002], ["P", 0.7877, 0.6813, 0.7125], ["O", 0.838, 0.188, 0.967], ["P", 0.0555, 0.3993, 0.8987], ["O", 0.4541, 0.4325, 0.6626], ["O", 0.7727, 0.2164, 0.6767], ["Ti", 0.826, 0.4285, 0.7004], ["O", 0.1748, 0.3058, 0.6033], ["O", 0.352, 0.8827, 0.6495], ["O", 0.3464, 0.366, 0.8476], ["P", 0.3644, 0.4107, 0.7468], ["O", 0.5358, 0.4102, 0.8874], ["P", 0.4293, 0.3119, 0.8676], ["O", 0.6726, 0.3082, 0.9656], ["O", 0.9871, 0.489, 0.8837], ["Ti", 0.3897, 0.5559, 0.6307], ["O", 0.6144, 0.8921, 0.8354], ["O", 0.8086, 0.1558, 0.604], ["O", 0.8658, 0.8465, 0.7106], ["P", 0.0092, 0.6858, 0.6163], ["O", 0.3319, 0.6413, 0.6038], ["O", 0.1693, 0.5221, 0.9185], ["O", 0.8928, 0.631, 0.7048], ["O", 0.6163, 0.6708, 0.8534], ["O", 0.158, 0.8147, 0.9651], ["O", 0.2538, 0.1677, 0.8105], ["P", 0.1744, 0.1672, 0.6162], ["O", 0.8917, 0.3057, 0.7206], ["O", 0.4385, 0.1319, 0.9207], ["P", 0.8987, 0.8995, 0.821], ["O", 0.3068, 0.1631, 0.6028], ["O", 0.5487, 0.829, 0.7681], ["O", 0.2687, 0.6524, 0.7796], ["O", 0.8754, 0.6844, 0.6018], ["O", 0.4779, 0.2551, 0.8411], ["P", 0.304, 0.125, 0.9124], ["O", 0.6284, 0.9797, 0.6411], ["P", 0.9053, 0.55, 0.9016], ["O", 0.7155, 0.3987, 0.7308], ["O", 0.0323, 0.2803, 0.68], ["O", 0.4862, 0.9896, 0.9685], ["O", 0.3123, 0.6467, 0.9692], ["O", 0.8617, 0.8129, 0.9135], ["O", 0.0031, 0.9306, 0.7983], ["O", 0.0356, 0.0344, 0.6034], ["P", 0.668, 0.4662, 0.7546], ["O", 0.6549, 0.6164, 0.6927], ["P", 0.4205, 0.6949, 0.7768], ["O", 0.4736, 0.9782, 0.6027], ["P", 0.4821, 0.9899, 0.6358], ["O", 0.4568, 0.4536, 0.9647], ["O", 0.325, 0.1822, 0.9689], ["P", 0.882, 0.2112, 0.6966], ["O", 0.6725, 0.8375, 0.6044], ["O", 0.0115, 0.5518, 0.6021], ["O", 0.0979, 0.081, 0.7006], ["O", 0.958, 0.3667, 0.6384], ["P", 0.7582, 0.017, 0.8519], ["P", 0.3875, 0.3038, 0.82], ["O", 0.1459, 0.8206, 0.6023], ["O", 0.7924, 0.4289, 0.9192], ["P", 0.5383, 0.9227, 0.9453], ["Ti", 0.1878, 0.657, 0.9442], ["O", 0.4678, 0.6573, 0.8096], ["O", 0.0087, 0.6852, 0.6462], ["O", 0.2389, 0.2992, 0.7631], ["O", 0.6236, 0.8576, 0.9628], ["O", 0.0274, 0.5181, 0.9656], ["O", 0.9323, 0.2893, 0.9176], ["O", 0.84, 0.6092, 0.8808], ["O", 0.3006, 0.1654, 0.8808], ["O", 0.1586, 0.9962, 0.9189], ["Ti", 0.7949, 0.7612, 0.8787], ["Ti", 0.7675, 0.2514, 0.9388], ["O", 0.1877, 0.3211, 0.9669], ["O", 0.4272, 0.5677, 0.7562], ["O", 0.006, 0.9807, 0.9656], ["O", 0.6954, 0.5979, 0.6405], ["O", 0.186, 0.1786, 0.6465], ["P", 0.6224, 0.5102, 0.6648], ["O", 0.0234, 0.508, 0.6828], ["O", 0.7298, 0.4729, 0.7814], ["O", 0.4724, 0.4958, 0.6042]]}, "definitions": "The barrier for holes is the channel's valence edge less the insulator's, and that for electrons is the insulator's conduction edge less the channel's. By our own rule, the glass's valence edge passes over one filled level for every 20 anions, which in oxides usually puts it 0.2 to 0.7 eV under the highest, and with nitrogen can put it further. Its conduction edge passes over up to as many empty levels that are spread over fewer than ten atoms.", "run_times": ["r²SCAN and HSE06 on the channel's crystal (8 atoms): 8 s on 16 vCPUs (Intel Xeon).", "melt, quench and vibrations of the glass with PET-MAD, 6 runs (107 atoms): 1,302 to 2,799 s each on 4 vCPUs (AMD EPYC, Intel Xeon).", "r²SCAN relaxation of the glass in the DFT code, 6 runs (107 atoms): 359 to 962 s each on 16 vCPUs (AMD EPYC).", "levels of the glass in the DFT code, once with HSE06 and twice with dielectric-dependent PBE0, 6 runs (107 atoms): 219 to 554 s each on 16 vCPUs (AMD EPYC, Intel Xeon).", "melt and quench of the insulator on the channel with PET-MAD, 10 runs (284 atoms): 1,293 to 3,192 s each on 16 vCPUs (AMD EPYC).", "r²SCAN relaxation of the stack in the DFT code, 10 runs (380 atoms): 332 to 825 s each on 16 vCPUs (AMD EPYC, Intel Xeon)."]}